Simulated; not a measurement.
{"formula": "SrBi2Ta2O9", "space_group": "Cmc2_1", "property": "a dopant's or impurity's charge states, levels and formation energy", "of": {"defect": "In on Ta's site"}, "series": ["Guests on Ta's site in SrBi2Ta2O9 (Cmc2_1)", "In on Ta's site in different crystals"], "results": {"r²SCAN": {"method": {"name": "r²SCAN supercell at one k-point, searched from several starting structures in PBEsol, corrected for its size, and set against HSE06's band edges, with the energies of the states that are stable or nearly so from a larger supercell of 252 atoms", "program": "VASP 6.6.1 for the supercells and the alignment of the band edges, and our DFT code for the host's permittivities, gap in HSE06 and competing phases, with our own scripts for the search, the relaxations and the size correction", "known_error": "As it's run here, against 16 measured levels of s and p elements on a site (12 in Si or Ge), this method was 0.09 eV off on average, or 7% of the gap (34% at worst), where guessing mid-gap is 31% off. That passed our mark. It gave no value for 2 more. The tests of the method as it's run here weren't blind: the calculation, and our rules for which values count, were refined after results on those cases had been seen, though nothing was fitted to them. Localised holes have come out as much as 0.8 eV too deep, which for Zn in Ga₂O₃ was 108% of the measured depth. Formation energies were checked only for 8 interstitial 3d metals in Si, and were 0.43 eV (16%) from measured ones on average, and mostly too low.", "formation_energies": "They are VASP's, all raised by 0.02 eV, which is our DFT code's difference from it on single points at a charge of −2, each with its own elements. That is because VASP's PAW files here are lighter."}, "values": {"host_band_gap_in_HSE06_eV": 3.77, "stable_charges": null, "transition_levels": [{"charges": "0/-1", "above_valence_band_eV": null, "below_conduction_band_eV": null}, {"charges": "-1/-2", "above_valence_band_eV": null, "below_conduction_band_eV": null}], "formation_energy_with_fermi_level_at_valence_band_top_eV": {"0": null, "-1": null, "-2": 4.67}, "formation_energy_with_fermi_level_in_mid_gap_eV": 0.91, "growth_for_these_energies": {"favours_the_defect": "most", "chemical_potentials_from_elements_at_0_K_eV": {"In": -2.98, "Ta": -8.87}, "in_equilibrium_with": ["O₂ gas at 1000 K and 1 bar", "solid Bi₂O₃ from the Materials Project", "solid In₂O₃ from the Materials Project", "solid Sr₂InTaO₆ from the Materials Project"]}, "unpaired_electrons": {"-1": 1, "-2": 0}}, "bader_charges": {"method": "Bader's partition of r²SCAN's density in our DFT code, on VASP's structures and spins, in units of e. They are usually much smaller than formal charges.", "by_the_cell's_charge": {"−2": {"guest": 2.02, "atom_that_it_replaces": 3.02, "nearest_neighbours": [{"element": "O", "count": 6, "in_the_perfect_crystal": -1.32}]}}}, "second_code": {"method": "Our DFT code repeated the stable states in r²SCAN as single points on VASP's structures and spins, with its own PAW files and its own energies of the elements. It then searched each for a lower electronic state, with the spin free and the atoms held. The structures, the band edges, any change in a larger supercell and any hydrogen-like estimate are taken from the first calculation, so those aren't checked. For a localised carrier only the closed shell at its structure was repeated, since its energy is taken from that.", "formation_energy_from_the_elements_in_mid_gap": {"VASP_eV": 6.77, "dft_eV": 6.79, "difference_as_percent": 0.3}, "search_by_charge": {"−2": "It found no state more than 0.05 eV lower."}}}, "HSE06": {"method": {"name": "HSE06 supercell at one k-point, with the atoms relaxed from where r²SCAN left them after a search in PBEsol, and corrected for its size, with r²SCAN's changes of energy in a larger supercell of 252 atoms", "program": "Our DFT code, after the semilocal runs in VASP 6.6.1, with our own scripts for the search, the relaxations and the size correction", "known_error": "As it's run here, against 18 measured levels of s and p elements on a site (13 in Si or Ge), this method was 0.08 eV off on average, or 9% of the gap (36% at worst), and mostly too high, where guessing mid-gap is 32% off. That passed our mark. The tests of the method as it's run here weren't blind: the calculation, and our rules for which values count, were refined after results on those cases had been seen, though nothing was fitted to them. It usually binds a localised hole less deeply than the study in r²SCAN does."}, "values": {"host_band_gap_eV": 3.76, "stable_charges": [0, -2], "further_charges_may_be_stable": true, "transition_levels": [{"charges": "0/-2", "above_valence_band_eV": 0.84, "below_conduction_band_eV": 2.92}]}}, "DD-RSH-CAM": {"method": {"name": "DD-RSH-CAM supercell at one k-point, with the atoms relaxed from where r²SCAN left them after a search in PBEsol, and corrected for its size, with r²SCAN's changes of energy in a larger supercell of 252 atoms", "program": "Our DFT code, after the semilocal runs in VASP 6.6.1, with our own scripts for the search, the relaxations and the size correction", "known_error": "As it's run here, against 16 measured levels of s and p elements on a site (13 in Si or Ge), this method was 0.10 eV off on average, or 10% of the gap (42% at worst), and mostly too high, where guessing mid-gap is 31% off. That passed our mark. It gave no value for 2 more. The tests of the method as it's run here weren't blind: the calculation, and our rules for which values count, were refined after results on those cases had been seen, though nothing was fitted to them. Localised holes have come out over 1 eV too deep, which for Li in MgO is over 150% of the measured depth."}, "values": {"stable_charges": null, "transition_levels": null}}}, "formation_energy_from_the_elements_in_mid_gap": {"about": "The guest comes from its element at 0 K, and any atom that it replaces returns to its own, so no compound limits their chemical potentials. The Fermi level is in the middle of HSE06's gap, and each method has its own lowest charge there. The elements have r²SCAN's structures and magnetic orders in each method, but for weak moments and moves worth under 0.05 eV, and any change that r²SCAN found in a larger supercell is added in each. Unless it's noted otherwise, the r²SCAN and rev-vdW-DF2 values are VASP's, shifted by our DFT code's difference from it on single points in r²SCAN. The HSE06 value comes from the same code and supercells as its levels, with no dispersion forces. The rev-vdW-DF2 value comes from single points in VASP on r²SCAN's structures and spins, at each charge within 0.5 eV of the lowest in r²SCAN. HSE06's and rev-vdW-DF2's formation energies haven't been checked against measurements. HSE06's value rests on elemental Ta, and a hybrid is poorly suited to a metal with partly filled d bands.", "r²SCAN": {"program": "VASP, shifted towards our DFT code", "charge": -2, "energy_eV": 6.79}, "HSE06": {"program": "our DFT code", "charge": -2, "energy_eV": 6.96, "by_charge_with_fermi_level_at_valence_band_top_eV": {"0": 9.04, "−2": 10.71}}, "rev-vdW-DF2": {"program": "VASP, shifted towards our DFT code", "charge": -2, "energy_eV": 6.74}, "agreement": {"on_the_sign": "they agree", "spread_eV": 0.22, "spread_as_percent_of_the_mean_size": 3}}, "explaining_quantities": {"about": "These are for the first supercell, and the charges that came out stable, except those whose energy is only an estimate. Each functional relaxes from the last one's structure, and stops once it's predicted to gain under 8 meV more (16 in r²SCAN, after its first step), so distances may be a few hundredths of an Å off its own minimum, or still the last one's. One k-point can split bonds that should be equal, by as much as 6% for a soft centre in a narrow gap, and so a splitting of that size doesn't show a real distortion. A guest's move off its site may be false too. Orbitals are Kohn–Sham ones at the supercell's one k-point, which misses the band edges, and count from that functional's own valence-band top with no correction for the cell's charge, so they aren't transition levels. The nearest atoms needn't all be bonded.", "host_band_edges_on_r²SCAN's_structure_with_the_mean_potentials_aligned": {"r²SCAN": {"valence_band_top_eV": 0.0, "conduction_band_bottom_eV": 2.92}, "HSE06": {"valence_band_top_eV": -0.57, "conduction_band_bottom_eV": 3.2}}, "host_static_permittivity_in_r²SCAN_principal_values": [65.8, 75.7, 85.4], "r²SCAN": {"moments_and_shares": "within VASP's atomic spheres", "nearest_atoms_of_the_replaced_atom_Å": {"O": [1.89, 1.95, 1.96, 2.01, 2.03, 2.12]}, "by_charge": {"-1": {"is_settled": false, "nearest_atoms_Å": {"O": [2.05, 2.09, 2.1, 2.12, 2.14, 2.33]}, "guest_off_its_site_Å": 0.17, "largest_move_of_a_host_atom_Å": 0.33, "percent_of_the_trapped_carrier_on_the_guest": 0}, "-2": {"is_settled": false, "nearest_atoms_Å": {"O": [2.07, 2.1, 2.12, 2.14, 2.28]}, "guest_off_its_site_Å": 0.05, "largest_move_of_a_host_atom_Å": 0.24, "the_cell's_moment_μB": 0, "highest_filled_orbital": {"eV": 0.01, "percent_on_the_guest": 0}, "lowest_empty_orbital": {"eV": 3.27, "percent_on_the_guest": 0}}}}, "HSE06": {"moments_and_shares": "Hirshfeld's and Voronoi's, in our DFT code", "nearest_atoms_of_the_replaced_atom_Å": {"O": [1.88, 1.94, 1.95, 2.01, 2.04, 2.09]}, "by_charge": {"0": {"nearest_atoms_Å": {"O": [2.1, 2.11, 2.12, 2.17, 2.27]}, "guest_off_its_site_Å": 0.1, "largest_move_of_a_host_atom_Å": 0.61, "the_cell's_moment_μB": 0, "highest_filled_orbital": {"eV": -0.03, "percent_on_the_guest": 0}, "lowest_empty_orbital": {"eV": 2.32, "percent_on_the_guest": 1}}, "-2": {"nearest_atoms_Å": {"O": [2.07, 2.09, 2.1, 2.13, 2.15, 2.26]}, "guest_off_its_site_Å": 0.05, "largest_move_of_a_host_atom_Å": 0.26, "the_cell's_moment_μB": 0, "highest_filled_orbital": {"eV": 0.02, "percent_on_the_guest": 0}, "lowest_empty_orbital": {"eV": 4.16, "percent_on_the_guest": 0}}}}}, "structure": {"host": {"relaxed_in": "r²SCAN", "relaxed_by": "our DFT code", "cell": {"a": 25.143, "b": 5.553, "c": 5.558}, "sites": [["Sr", "4a", 0, 0.2478, 0], ["Bi", "8b", 0.1999, 0.2819, 0.0875], ["Ta", "8b", 0.0833, 0.2521, 0.4973], ["O", "4a", 0, 0.2068, 0.4833], ["O", "8b", 0.0675, 0.4914, 0.7453], ["O", "8b", 0.0836, 0.0127, 0.2263], ["O", "8b", 0.1567, 0.317, 0.4776], ["O", "8b", 0.2503, 0.0204, 0.2961]], "starting_structure": "a measured one from the Crystallography Open Database"}, "defect_in_r²SCAN": {"supercell_vectors_Å": [[0.0, 0.0, -11.117], [0.0, 11.105, -5.558], [12.571, -2.776, 0.0]], "the_16_nearest_atoms_from_the_guest_by_charge_Å": {"-1, not settled": [["O", 2.01, 0.42, -0.08], ["O", -0.12, -1.68, 1.25], ["O", -0.72, 1.32, 1.46], ["O", -0.21, -1.36, -1.61], ["O", -0.59, 1.49, -1.42], ["O", -2.31, -0.27, -0.03], ["Sr", -2.23, -0.02, -2.75], ["Bi", 2.76, 0.18, -2.21], ["Sr", -2.27, 2.74, 0.01], ["Sr", -2.22, -2.83, 0.06], ["Sr", -2.26, -0.07, 2.85], ["Bi", 2.78, 2.52, 0.44], ["Ta", -0.18, 2.69, 2.73], ["O", 1.67, 2.34, 2.62], ["Ta", -0.14, 2.73, -2.78], ["Ta", -0.14, -2.83, 2.74]], "-2, not settled": [["O", 2.03, 0.41, -0.07], ["O", -0.03, -1.68, 1.24], ["O", -0.57, 1.36, 1.49], ["O", 0.02, -1.31, -1.66], ["O", -0.52, 1.52, -1.4], ["O", -2.26, -0.33, -0.08], ["Sr", -2.11, -0.03, -2.7], ["Sr", -2.15, 2.73, 0.06], ["Sr", -2.11, -2.8, 0.06], ["Sr", -2.13, -0.04, 2.81], ["Bi", 2.84, 0.15, -2.16], ["Bi", 2.87, 2.48, 0.46], ["Ta", -0.05, 2.71, 2.76], ["Ta", -0.04, 2.74, -2.77], ["Ta", -0.03, -2.81, 2.75], ["Ta", -0.04, -2.81, -2.78]]}}}, "notes": {"on all the methods": ["Charges from 0 to −2 were calculated, in a supercell of 112 atoms whose images lie 11.1 Å apart. There, at one mean-value k-point, away from Γ, VASP relaxed 63 defect structures with PBEsol, and then, with r²SCAN, the best at each charge that the defect held. A relaxation stops, often at its first step in the second functional, once it is predicted to gain under 4 meV more in the first or 8 meV in the second (16 after its first step), and that gain is counted. One that runs out of steps may have up to 50 meV left. The size correction (after Kumagai and Oba) uses a static permittivity of 66 to 85 by axis. Of the structures in PBEsol, 20 began from random distortions, at charges of 0, −1 and −2. Where PBEsol left other forms near the best there, the lowest few were relaxed in r²SCAN too. Last, at 0, 16 in PBEsol began with two of the host's O atoms joined. That stage found no clearly lower state that is counted.", "Every value leaves out spin–orbit coupling, which in r²SCAN narrows the host's gap by 0.02 eV (1%).", "The host was relaxed with its symmetry kept. On a coarser k-mesh that both codes took, VASP's gap with the supercell's PAW files differs from our DFT code's in HSE06 by −0.061 eV (−1.6%), and in DD-RSH-CAM by −0.062 eV (−1.4%). The conduction-band bottom is set by our DFT code's gap, so depths below it from VASP's cells would change by as much against VASP's own.", "DD-RSH-CAM's share of exact exchange comes from the electronic permittivity in r²SCAN, and wasn't made self-consistent. Fitted to the screening in the random-phase approximation on r²SCAN's bands, its inverse range is 1.40 Å⁻¹.", "The search can still miss a lower structure. In 91 settled defects of a random sample, twelve further random starting structures at each charge that they held lowered the least energy at some Fermi level by over 0.1 eV in 11, in r²SCAN's first supercell. The median of those falls was 0.4 eV (17% of the gap), and the largest 1.9 eV. Counting unstable charges too, 27 of 424 states fell by over 0.1 eV. This record's values include no such further random structures.", "To scale any error here, 0.1 eV is 2.7% of this crystal's gap in HSE06. The tests and other runs of ours that the methods' notes cite mostly used earlier builds of the programs."], "on r²SCAN": ["Aligned by the mean electrostatic potential, HSE06's valence-band top lies 0.57 eV below r²SCAN's, and its conduction-band bottom 0.28 eV above r²SCAN's, whose gap is 2.92 eV with the supercell's settings. Unless it is said below, a deep level stays put while those edges move, so its depth changes by that edge's shift.", "With r²SCAN, VASP also relaxed the states that are stable or nearly so in a larger supercell, of 252 atoms whose images lie 15.1 Å apart, and corrected them likewise. That changed their energies by −0.03 eV at −1 with the hole trapped and +0.03 eV at −2. The results include those changes, while the structures and the relaxation that follows a capture are the first cell's. Any other charge takes the change of the nearest one that was repeated without a trapped carrier. Counting from the valence-band top, the first cell alone gave (0/−1) not settled; (−1/−2) at 0.75 eV. Not all of that is settled.", "It isn't known whether the defect can turn positive.", "At a charge of −2, it has 6 O at 2.07 to 2.28 Å, where Ta had 6 O at 1.88 to 2.11 Å. At a charge of −1 the defect has the localised hole. 75% of its orbital is on one O. The O's bond to Ta, of 1.99 Å, lengthens by 0.22 Å, its bond to In, of 2.28 Å, lengthens by 0.05 Å, and its 4 bonds to Sr, of 2.48 to 3.07 Å, change by between −0.06 and +0.10 Å.", "The following capture's numbers are only for information, and aren't settled, since the energy of one of its two charges isn't. At a charge of −1 the defect can capture an electron from the conduction-band bottom, which frees 2.96 eV. The atoms then move, by 4.5 amu^½ Å in mass-weighted distance, and give 1.28 eV to phonons, so the emission peaks at 1.68 eV. Of that relaxation, 0.31 eV is the correction for the cell's size, mostly for the ions' polarisation beyond it. The motion and its forces are only those within the cell. By the forces that set off that motion, the phonons' mean energy is 51 meV, and so the Huang–Rhys factor is 25. That makes the band 0.61 eV wide at half its height in the cold, and 0.69 eV at 300 K. The two states' parabolas cross 0.55 eV up, which is the classical barrier to capture without light. Any error in HSE06's gap passes into these energies.", "These further numbers aren't settled. A state at a charge of 0 isn't counted, since this method can't put a further, loosely held hole on the same footing as the trapped first one. If it is counted, then by r²SCAN's own states, at 0, −1 and −2, without the trapped one, (0/−2) lies 0.86 eV above the valence-band top, and the metastable (0/−1) lies 1.47 eV above the valence-band top. A carrier in a wide orbital is counted from its band edge there, and moves with it from r²SCAN to HSE06. The energy of so spread a hole depends on the cell. At its one k-point, the perfect crystal's highest filled level lies 0.03 eV below the valence-band top.", "The charge −1 may not be stable, since r²SCAN's own state with two holes binds each more deeply, so its energy and levels aren't settled.", "These numbers aren't settled, and are only for information. The charges that came out stable are 0, −1 and −2. With the Fermi level at the valence-band top, the formation energy came out at 3.86 eV or less at a charge of 0 and 3.87 eV at −1. A bound isn't a run's energy, but that of the next charge with a weakly bound carrier added. A localised carrier's energy is from an orbital of the distorted cell without it, and moves with its band edge from r²SCAN to HSE06. Counted from the valence-band top, the runs put the level (−1/−2) at 0.80 eV.", "O₂ is taken as no richer than at 1000 K and 1 bar, and all else is at 0 K. With the Fermi level less than 1.43 eV below the conduction-band bottom its energy is below zero, so it would form until it had pushed the Fermi level back.", "In such a compound of Bi and Ta, HSE06's gap may be too wide as well as too narrow, and the levels' depths err with it. The edges' error also passes into the formation energies of charged states, and of those with a shallow or localised carrier.", "The chemical potentials rest on energies at 0 K in r²SCAN, by our DFT code, of the elements, the host and any competing phases, each relaxed within its symmetry and searched for lower magnetic states in small cells. Those phases were picked from lists of known and predicted crystals by earlier calculations and learned potentials' estimates, so one may have been missed. Unmeasured cells that seem to be only the host with a little of the guest weren't counted.", "Only the nearest neighbours are listed, so longer bonds may be left out."], "on HSE06": ["Our DFT code then relaxed the perfect cell and four of the defect's structures in HSE06, on the same lattice. The perfect cell's atoms moved by up to 0.07 Å, which gained 0.29 eV, and the defect's structures were given the same moves beforehand. The valence-band top and the gap of 3.76 eV are HSE06's by our DFT code for the crystal's own cell, whose atoms were relaxed likewise, but on a k-mesh and with its symmetry kept. That narrowed the gap by 0.01 eV.", "At each structure's end our DFT code searched for a lower electronic state, with the net spin free. The atoms were held in that search, so it can miss a state that is lower only once they have moved. For the states that count it found none more than 0.03 eV lower.", "With r²SCAN, VASP also relaxed the states that are stable or nearly so in a larger supercell, of 252 atoms whose images lie 15.1 Å apart, and corrected them likewise. That changed their energies by −0.03 eV at −1 and +0.03 eV at −2. HSE06 wasn't run in that cell, and its energies at those charges are given the same changes. Any other charge takes the change of the nearest one that was repeated without a trapped carrier. Where its own hole is spread and not trapped, that state takes the change of the one without it.", "As the Fermi level rises through the gap, the defect's charge goes from 0 to −2. (0/−2) lies 0.84 eV above the valence-band top and 2.92 eV below the conduction-band bottom. It takes more than one electron at once, but there the charge −1 lies 0.09 eV higher, so near that a negative U isn't shown. No positive state was found to be stable in the gap.", "Counting from the valence-band top, the study from r²SCAN's energies, in HSE06's gap of 3.77 eV on r²SCAN's structure, has (0/−1) not settled; (−1/−2) at 0.80 eV. That study's energy at a charge of −1 isn't plain r²SCAN's, whose self-interaction tends to spread a carrier. The trapped hole's energy is taken from its orbital, as calculated in the same structure without that carrier. Not all of that study's levels are settled.", "At a charge of −2, it has 6 O at 2.07 to 2.26 Å, where Ta had 6 O at 1.87 to 2.09 Å.", "The defect's own relaxation in HSE06 gained 0.16 eV at 0, 0.06 eV at −1 and 0.04 eV at −2. With self-interaction taken out, the study in r²SCAN traps a hole 0.80 eV from the valence-band top, at a charge of −1. Methods can differ by half an eV or more on such a carrier, even on one structure.", "The following capture's numbers are only for information, and aren't settled, since one of its two states isn't counted as stable. At a charge of 0 the defect can capture an electron from the conduction-band bottom, which frees 2.83 eV. Of that relaxation, 0.25 eV is the correction for the cell's size, mostly for the ions' polarisation beyond it. The motion and its forces are only those within the cell. By the forces that set off that motion, the phonons' mean energy is 60 meV, and so the Huang–Rhys factor is 26. That makes the band 0.71 eV wide at half its height in the cold, and 0.79 eV at 300 K. The two states' parabolas cross 0.28 eV up, which is the classical barrier to capture without light. Any error in HSE06's gap passes into these energies. This capture is at the level (0/−1), 0.92 eV above the valence-band top and 2.83 eV below the conduction-band bottom. That isn't among the levels above, since the state at a charge of −1 misses being stable by 0.09 eV where it comes nearest.", "No run was made at a positive charge, since the search stops where PBEsol shows no level of the defect's own for more holes, so such a state isn't ruled out.", "In such a compound of Bi and Ta, HSE06's gap may be too wide as well as too narrow, and the levels' depths err with it.", "This In has no valence electron left to give once the defect's charge is −2, so at 0 the further holes are on the host's atoms.", "Only the nearest neighbours are listed, so longer bonds may be left out."], "on DD-RSH-CAM": ["Our DFT code then relaxed the perfect cell and four of the defect's structures in DD-RSH-CAM, on the same lattice. The perfect cell's atoms moved by up to 0.13 Å, which gained 1.06 eV, and the defect's structures were given the same moves beforehand. The valence-band top and the gap of 4.43 eV are DD-RSH-CAM's by our DFT code for the crystal's own cell, whose atoms were relaxed likewise, but on a k-mesh and with its symmetry kept. That narrowed the gap by 0.03 eV. DD-RSH-CAM's share of exact exchange falls from 100% at short range to 19% at long range, which is the inverse of the crystal's electronic permittivity, and is half way between at 0.3 Å. Where a band edge is made of d levels whose shell isn't full, DD-RSH-CAM's gap can be far too wide: by 1 to 3 eV in the monoxides from MnO to NiO (Liu et al., 2020, J. Phys.: Condens. Matter 32, 015502). In our tests it is 0.7 eV too wide in TiO₂, whose shell is empty, and in LiCoO₂, whose cobalt has no moment, it is 6.5 eV where HSE06 gives 4.2.", "At each structure's end our DFT code searched for a lower electronic state, with the net spin free. The atoms were held in that search, so it can miss a state that is lower only once they have moved. For the states that count it found none more than 0.03 eV lower.", "With r²SCAN, VASP also relaxed the states that are stable or nearly so in a larger supercell, of 252 atoms whose images lie 15.1 Å apart, and corrected them likewise. That changed their energies by −0.03 eV at −1 and +0.03 eV at −2. DD-RSH-CAM wasn't run in that cell, and its energies at those charges are given the same changes. Any other charge takes the change of the nearest one that was repeated without a trapped carrier. Where its own hole is spread and not trapped, that state takes the change of the one without it.", "Its levels in DD-RSH-CAM aren't settled, since not every run finished soundly.", "Counting from the valence-band top, the study from r²SCAN's energies, in HSE06's gap of 3.8 eV, has (0/−1) not settled; (−1/−2) at 0.80 eV. That puts (−1/−2) 2.96 eV below HSE06's conduction-band bottom. That study's energy at a charge of −1 isn't plain r²SCAN's, whose self-interaction tends to spread a carrier. The trapped hole's energy is taken from its orbital, as calculated in the same structure without that carrier. Not all of that study's levels are settled.", "These further numbers aren't settled. By DD-RSH-CAM's own states, at 0, −1 and −2, the metastable (−1/−2) lies 1.21 eV above the valence-band top, and (0/−2) lies 1.21 eV above the valence-band top."]}, "run_times": ["HSE06 single point, with a search for lower states, in our DFT code, 2 runs (112 atoms): 852 to 3,629 s each on 8 vCPUs (AMD EPYC, Intel Xeon).", "HSE06 relaxation, with a search for lower states, in our DFT code, 5 runs (112 atoms): 1,200 to 4,718 s each on 8 vCPUs (AMD EPYC, Intel Xeon).", "HSE06 band edges of the host in our DFT code (28 atoms): 61 s on 16 vCPUs (AMD EPYC).", "HSE06 relaxation of the host's own cell in our DFT code (28 atoms): 318 s on 8 vCPUs (AMD EPYC).", "HSE06 band edges of the host in our DFT code (28 atoms): 111 s on 8 vCPUs (AMD EPYC).", "DD-RSH-CAM single point, with a search for lower states, in our DFT code (112 atoms): 1,713 s on 8 vCPUs (AMD EPYC).", "DD-RSH-CAM relaxation, with a search for lower states, in our DFT code, 4 runs (112 atoms): 2,359 to 10,675 s each on 8 vCPUs (AMD EPYC, Intel Xeon).", "DD-RSH-CAM band edges of the host in our DFT code (28 atoms): 129 s on 16 vCPUs (AMD EPYC).", "DD-RSH-CAM relaxation of the host's own cell in our DFT code (28 atoms): 524 s on 8 vCPUs (AMD EPYC).", "DD-RSH-CAM band edges of the host in our DFT code (28 atoms): 783 s on 8 vCPUs (Intel Xeon).", "DD-RSH-CAM relaxation, with a search for lower states, in our DFT code, which ended unfinished: 21,607 s on 8 vCPUs (Intel Xeon).", "HSE06 single point of a reference in our DFT code, 2 runs (1 atoms): 26 to 27 s each on 8 vCPUs (AMD EPYC).", "r²SCAN single point, with a search for lower states, in our DFT code, 3 runs (112 atoms): 195 to 446 s each on 8 vCPUs (AMD EPYC, Intel Xeon).", "r²SCAN single point of a reference in our DFT code, 2 runs (1 atoms): 4 s each on 8 vCPUs (AMD EPYC)."]}